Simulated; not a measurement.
{"material": "amorphous Si₇₅Ca₂₅ oxide", "nominal_atomic_percent": {"Ca": 9.09, "O": 63.64, "Si": 27.27}, "how_its_cells_were_made": "The learned potential PET-MAD-S 1.6 cooled 6 melts of about 99 atoms (starting temperature 4000 to 4400 K) at 88 to 98 K/ps, with its pressure corrected to DFT's, to 45% of their starting temperature, and then to 300 K in a few ps. VASP, in r²SCAN+rVV10 without spin, then relaxed each glass's atoms and volume at 0 K. Springs kept the hot anions from pairing. So fast a quench leaves more disorder than a real glass has, and the composition may really crystallise or unmix.", "cells": 6, "density": {"method": "The volume that VASP's r²SCAN+rVV10 gave after the learned potential's quench.", "known_error": "It was 4% from the measured density (root mean square) in 45 oxide glasses and dense films.", "g_per_cm3": 2.55}, "thermal_conductivity": {"method": "Calculated by the harmonic theory of Allen and Feldman, in r²SCAN+rVV10 without spin, by our plane-wave PAW DFT code. That relaxed each cell's atoms again at its volume, to 0.003 eV/Å, and found its force constants by perturbation theory, at 500 eV and Γ. They were interpolated to 4×4×4 wavevectors, with the long-ranged forces of the Born charges. A mode's diffusivity sums its couplings to the others by the heat flux, and we gave that sum's delta function a Gaussian's standard deviation of 1.4 meV, which is four spacings of the lower half of the modes. The modes have Bose–Einstein statistics, and the structure is frozen at every temperature. Anharmonicity, the long free paths of sound waves, any electrons' heat and a film's interfaces are left out.", "known_error": "It usually reads low, and it failed its check on films. For about 55 bulk oxide glasses at room temperature, it gave a median 0.8 of the measured value, and 0.65 to 1.1 for eight in ten. About a quarter of those were measured as diffusivities, which we multiplied by our own heat capacities. For 19 oxide and nitride films the median was 0.8 too, but that range was 0.5 to 1.6, and it predicted the changes between one laboratory's films no better than assuming none. In–Zn and In–Ga–Zn oxides read 0.45 to 0.75, and no oxide of Hf or Zr could be checked. Other temperatures are nearly unchecked, and the cold values can be much lower still, as Si₃N₄'s was at 100 K.", "numerical_tests": "In tests on three to fourteen oxide cells each, other k-points, a higher cutoff or HSE06 moved the value at 300 K by under 2%. Twice the atoms moved Al₂O₃'s by 2%, and SiO₂'s by −1 ± 8%. VASP's force constants, with our own sum, agreed within 3% in two cells.", "at_300_k_w_per_m_k": 0.836, "its_standard_error_over_the_cells": 0.02, "by_cell_at_300_k_w_per_m_k": {"1": 0.826, "2": 0.752, "3": 0.814, "4": 0.829, "5": 0.925, "6": 0.867}, "thermal_diffusivity_at_300_k_mm2_per_s": 0.447, "by_temperature_w_per_m_k": {"100 K": 0.433, "150 K": 0.593, "200 K": 0.701, "250 K": 0.778, "300 K": 0.836, "400 K": 0.915, "500 K": 0.964, "600 K": 0.997}}, "minimum_thermal_conductivity": {"method": "Cahill and Pohl's formula, for comparison, with the speeds of sound from Voigt's averages of VASP's r²SCAN+rVV10 elastic constants. For those a learned potential proposed how the ions follow a strain.", "known_error": "For about 75 oxides and nitrides, the value at 300 K was a median 1.0 times the measured one, and 0.7 to 1.6 for eight in ten. Such cells' Young's moduli average about a fifth under the measured ones, so the speeds are probably a tenth low.", "longitudinal_and_transverse_speeds_km_per_s": [5.81, 3.34], "at_300_k_w_per_m_k": 1.0, "at_high_temperature_w_per_m_k": 1.2}, "thermodynamics": {"method": "Our harmonic sums over the same r²SCAN+rVV10 modes of our DFT code, at constant volume.", "known_error": "They weren't checked against measurements. They leave out anharmonicity, expansion, the glass transition and the configurational entropy.", "heat_capacity_j_per_g_k": {"100 K": 0.278, "150 K": 0.429, "200 K": 0.551, "250 K": 0.651, "300 K": 0.733, "400 K": 0.855, "500 K": 0.936, "600 K": 0.992}, "vibrational_entropy_at_300_k_j_per_k_and_mole_of_atoms": 15.5, "zero_point_energy_mev_per_atom": 95.6}, "vibrations": {"method": "Our sums over the same harmonic r²SCAN+rVV10 modes and Allen–Feldman diffusivities of our DFT code, with the cells pooled. A participation ratio is 1 where all atoms share a mode's energy equally.", "known_error": "They weren't checked against measurements. In four cells of various glasses, VASP's wavenumbers agreed within about 5 cm⁻¹ (root mean square). So small a cell describes the lowest band poorly, and overstates a localised mode's participation ratio.", "columns": ["per cent of the modes", "their mean diffusivity in mm²/s", "per cent of the conductivity at 300 K", "their mean participation ratio at Γ", "per cent of the infrared intensity at Γ, by the Born charges of every cell"], "by_wavenumber_per_cm": {"0 to 100": [6.4, 0.827, 18.6, 0.42, 0.3], "100 to 200": [14.0, 0.635, 30.3, 0.41, 1.9], "200 to 300": [13.7, 0.469, 20.2, 0.42, 3.8], "300 to 400": [13.1, 0.349, 12.9, 0.46, 5.6], "400 to 500": [12.2, 0.319, 9.5, 0.44, 11.5], "500 to 600": [5.9, 0.2, 2.5, 0.35, 2.9], "600 to 700": [4.6, 0.211, 1.6, 0.32, 3.0], "700 to 800": [5.9, 0.225, 1.8, 0.27, 5.9], "800 to 900": [3.8, 0.096, 0.4, 0.15, 5.2], "900 to 1000": [5.6, 0.106, 0.5, 0.12, 19.8], "1000 to 1100": [8.8, 0.21, 1.1, 0.21, 27.5], "1100 to 1200": [5.2, 0.273, 0.6, 0.17, 10.3], "1200 to 1300": [0.8, 0.153, 0.0, 0.04, 2.2]}}, "dielectric_response": {"method": "Perturbation theory in r²SCAN+rVV10 by our DFT code, on a shifted 2×2×2 mesh, with the ions' part from the harmonic modes at Γ. One soft mode can dominate that part in a cell, so these are medians over every cell.", "known_error": "These weren't themselves checked against measurements. In 356 oxide cells both constants were a median 2% above those of a method in VASP, whose static constant erred by about 25% against measured oxides. That one was 1.6 to 1.8 times too high for five of nine films with much La or Zr, and only 0.4 to 0.6 of the four highest measured constants, those of Nb₂O₅, SrTa₂O₆, LaLuO₃ and a bismuth borate.", "electronic_dielectric_constant": 2.42, "static_dielectric_constant": 6.03, "mean_born_charges_e": {"Ca": 2.34, "O": -1.68, "Si": 3.15}}, "run_times": ["r²SCAN+rVV10 relaxation, perturbation theory with a field and Allen–Feldman sums in our DFT code, 6 runs (99 atoms): 401 to 493 s each on 16 vCPUs (AMD EPYC)."]}